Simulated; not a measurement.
{"formula": "CsSbO2", "space_group": "C2/c", "property": "orbital make-up of the electronic states", "method": {"name": "r²SCAN, with Löwdin's projections of the states", "program": "our DFT code", "known_error": "In our tests on 61 crystals, our DFT code and VASP agreed within 0.05 eV on a centre and 1 point on a share nine times in ten, but another choice of orbitals often changes a share by 10 to 60% of itself, and typically moves a centre by 0.1 eV, or by 0.3 for an early metal's d and 0.7 for a metal's p."}, "notes": ["Our DFT code projects the states on free atoms' orbitals, made orthogonal by Löwdin's method, and our own script averages over energy, so counts and shares are approximate.", "A shell's centre is the mean energy of the middle 80% of its filled states, over all its element's atoms, and its marks are the means around their 10% and 90% points. Its count includes its share of the bonds, so a formally empty shell has one too.", "What a shell has below the lowest energy that is counted, as in the 2s bands of N, O and F, is left out, so its count can be short.", "Energies are from the valence-band top, and states are counted down to −12 eV, or −17 for Cs 5p and Sb 5s. A shell may have gaps between its marks, so its centre is a mean and needn't be a level. Weight in a distant band can pull a mark far out, and the centre too.", "The shares of the highest filled and the lowest empty state are means over any states that are degenerate with them. Those within 0.3 eV can differ, since a flatter band nearby can outweigh that state.", "The rest of the states lies in shells that aren't named, such as most elements' outer s, or in no orbital, as between the atoms. Most metals' empty p shells aren't projected on, so their neighbours' counts and shares take in part of that weight.", "The empty d shell of Cs isn't projected on, so the other atoms' shares take in part of that weight.", "These states are calculated without spin–orbit coupling, which would split Cs 5p and Sb 5p.", "The remaining notes are on the crystal's structure and ground state.", "The gap in r²SCAN is typically 20 to 30% too narrow, by our tests."], "values": {"filled_shells": {"Cs 5p": {"electrons_per_atom": 5.9, "centre_eV": -7.95, "lower_mark_eV": -8.4, "upper_mark_eV": -7.3}, "Sb 5s": {"electrons_per_atom": 1.4, "centre_eV": -6.66, "lower_mark_eV": -9.1, "upper_mark_eV": -0.7}, "Sb 5p": {"electrons_per_atom": 1.7, "centre_eV": -3.27, "lower_mark_eV": -5.4, "upper_mark_eV": -0.5}, "O 2p": {"electrons_per_atom": 5.1, "centre_eV": -2.69, "lower_mark_eV": -6.0, "upper_mark_eV": -1.2}}, "shares_within_0.3_eV_of_the_valence_band_top_percent": {"O 2p": 55, "Sb 5p": 23, "Sb 5s": 14, "the rest": 7}, "shares_within_0.3_eV_of_the_conduction_band_bottom_percent": {"Sb 5p": 54, "O 2p": 10, "Sb 5s": 2, "the rest": 34}, "shares_of_the_highest_filled_state_percent": {"O 2p": 57, "Sb 5p": 21, "Sb 5s": 15, "the rest": 7}, "shares_of_the_lowest_empty_state_percent": {"Sb 5p": 52, "O 2p": 8, "Sb 5s": 2, "the rest": 39}}, "structure": {"cell": {"a": 8.119, "b": 10.004, "c": 5.583, "beta": 121.77}, "sites": [["Cs", "4e", 0, 0.1478, 0.25], ["Sb", "4e", 0, 0.5797, 0.25], ["O", "8f", 0.1706, 0.4577, 0.2012]], "relaxed_in": "r²SCAN", "starting_structure": "a measured one from the Crystallography Open Database"}, "ground_state": {"method": "r²SCAN", "program": "our DFT code", "energy_above_hull_meV_per_atom": 0, "magnetic_order": "none"}, "notes_on_the_results": {"notes": ["The highest energy at which Cs 5p holds most of the states is −7.44 eV, with no empty range between that and the next filled states."]}, "run_times": {"this_property": ["Our DFT code, r²SCAN single point with density of states (8 atoms, 150 k-points, 1,200-point k-mesh for the density of states): 18 s on 16 vCPUs (AMD EPYC)."]}}